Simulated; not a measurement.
{"step": "CH3N(CH2)NH2* → CH3NCH2* + NH2*", "face": "Mo(110)", "about": "Part of a network of reactions for the thermal atomic layer deposition of Mo on itself. The slab was cut from the crystal at rev-vdW-DF2's lattice (a = 3.149 Å), and is 6.7 Å thick, with its lowest 50% of atoms held. In rev-vdW-DF2's tests of this slab with Cl, CO and an adatom, a finer k-mesh than the energies' moved an energy of adsorption by up to 0.03 eV (1.5%), a wider cell (where the site was the same) by 0.02 eV (0.8%), and more held layers by 0.02 eV (0.9%), where the percentages are of those energies' mean size. ", "method": "Plane-wave PAW DFT in our DFT code. rev-vdW-DF2 made the structures and vibrations, from starts that learned potentials proposed, and r²SCAN+rVV10, optB88-vdW and RPBE are single points on those structures. optB88-vdW is close kin to rev-vdW-DF2, so their agreement shows little, and RPBE has no dispersion, so it binds large fragments too weakly. A star marks what is adsorbed. Each fragment is alone in its cell on a clean face, where a film that grows is crowded and rough. Energies are electronic, with no zero-point energy unless they say so. The slab is Mo64, with its lowest 32 atoms held, in a cell of 1.12 nm² by 25 Å, with a dipole correction. Its k-mesh is 2×2 shifted for structures and 3×3 for energies, which are extrapolated from a Gaussian smearing of 0.2 eV. Each energy had a search for lower electronic states. rev-vdW-DF2's also tested for a magnet, and the other methods have spin only where it found one. Wavenumbers are with the slab held still, so by the reduced mass the stretch of a bond to one of its atoms is too low, by up to about half where that atom is much the lighter. Reactants and products are each at their lowest found, and apart, from runs that aren't among those timed here. Atoms count as bonded within 1.22 times the sum of their covalent radii plus 0.1 Å, and hollows of different stacking aren't told apart.", "search": "The learned potential PET-MAD began 18 scans and 40 guesses with the bonds half made, and refined the lowest, which it also tried at 24 other places. Another learned potential climbed from 32 copies of the lowest tops. DFT tried 4 of the lowest paths, and a lower one may exist. Moves between sites and conformers are taken to be faster than the step. One calculator jumped between all these structures, which is the likely cause of any warning on its trajectory's energy.", "known_errors": ["Against 15 barriers of small molecules on Ru, Rh, Ir and NiAl, derived from measurements (three are those of functionals that match molecular beams, one of them RPBE), the mean absolute error was 0.41 eV (46% of the mean size) in rev-vdW-DF2, 0.50 (55%) in r²SCAN+rVV10, 0.35 (39%) in optB88-vdW and 0.16 (18%) in RPBE. On average rev-vdW-DF2 put the 7 from the gas 0.56 eV (77%) too low, the 5 splittings on the surface 0.29 eV (31%) too low and the 3 recombinations 0.28 eV (22%) too high. In rev-vdW-DF2, 29 differences between them of over 0.2 eV (0.87 on average) were 58% off, and 86% had the right sign. So rev-vdW-DF2 missed our pass mark (0.2 eV and 25%, with differences under 50% off and 85% right in sign). RPBE met it. Trends between faces are barely tested. No measured case had a halogen, a precursor or a large ligand, or was on Mo or a silicide.", "A random 162 steps were searched again on PET-MAD alone, about three times as hard and from another seed. In rev-vdW-DF2 its top was over 0.1 eV lower (about 14% of a typical barrier) in 24, and that much higher in 11. Only 10 of the lower ones were converged saddles that lead to the products, and those were at most 0.5 eV lower.", "As a test of the program alone, VASP made r²SCAN+rVV10 single points on the same structures for 1099 steps of smaller fragments without spin. Its barriers differed from our DFT code's by a mean 0.004 eV (0.6% of their mean size), and by at most 0.03."], "outcome": "The top is a saddle that was converged on DFT's forces, with a negative curvature along its mode. DFT relaxations from its two sides gave the structures before and after it. Those could stop at 0.05 eV/Å, so either may be a shelf and no true minimum.", "top_above_the_reactants_eV": {"rev-vdW-DF2": 0.35, "r²SCAN+rVV10": 0.46, "optB88-vdW": 0.31, "RPBE": 0.33, "range": "0.15 eV, 41% of their mean size (0.15 eV without RPBE)"}, "reaction_energy_eV": {"rev-vdW-DF2": -2.33, "r²SCAN+rVV10": -2.44, "optB88-vdW": -2.37, "RPBE": -2.34, "range": "0.11 eV, 5% of their mean size (0.11 eV without RPBE)", "signs": "agree"}, "rates": {"about": "By transition-state theory, at kT/h over the highest in free energy of the top and the two sides, with no tunnelling, diffusion or count of equivalent paths. Where two fragments meet, a constant is per site, and is to be multiplied by both coverages. The adsorbate's atoms vibrate harmonically on a rigid slab, with imaginary modes and those under 50 cm⁻¹ raised to that, which understates the entropy of what is loosely bound.", "°C": [200, 300, 400], "forward": {"rev-vdW-DF2_zero_point_change_to_the_top_eV": -0.1, "rev-vdW-DF2_prefactor_over_the_top_at_300_°C_per_s": "1.4e+13", "log10_rate_constant_per_s": {"rev-vdW-DF2": [10.4, 10.9, 11.3], "r²SCAN+rVV10": [9.3, 10.0, 10.5], "optB88-vdW": [10.8, 11.3, 11.6], "RPBE": [10.6, 11.1, 11.5], "range": [1.5, 1.3, 1.1], "range_without_RPBE": [1.5, 1.3, 1.1]}}, "backward": {"rev-vdW-DF2_zero_point_change_to_the_top_eV": 0.0, "rev-vdW-DF2_prefactor_over_the_top_at_300_°C_per_s": "6.5e+12", "log10_rate_constant_per_s": {"rev-vdW-DF2": [-15.8, -10.8, -7.2], "r²SCAN+rVV10": [-18.1, -12.6, -8.8], "optB88-vdW": [-15.7, -10.7, -7.2], "RPBE": [-15.6, -10.6, -7.1], "range": [2.5, 2.0, 1.7], "range_without_RPBE": [2.4, 1.9, 1.6]}}}, "in_rev-vdW-DF2": {"apart": {"CH3N(CH2)NH2*": "C to 3 Mo; N to 1 Mo (×2)", "CH3NCH2*": "C to 3 Mo; H to 1 Mo; N to 2 Mo", "NH2*": "N to 2 Mo"}, "along_the_path": {"before": {"eV_against_the_top_on_the_structures_mesh": -0.36, "parting_N4–N9_Å": 1.45, "bonded": "C to 3 Mo; N to 1 Mo (×2)"}, "top": {"eV_against_the_top_on_the_structures_mesh": 0.0, "parting_N4–N9_Å": 1.81, "bonded": "C to 3 Mo; H to 1 Mo; N to 1 Mo (×2)"}, "after": {"eV_against_the_top_on_the_structures_mesh": -2.63, "parting_N4–N9_Å": 3.07, "bonded": "C to 3 Mo; H to 1 Mo; N to 2 Mo (×2)"}}, "at_the_top": {"bonds_to_the_slab_Å": {"C1–Mo(s)": [2.31, 2.39, 2.65], "H2–Mo(s)": [2.11], "N4–Mo(s)": [2.13], "N9–Mo(s)": [2.15]}, "own_bonds_Å": {"C1–H2": 1.15, "C1–N4": 1.47, "N4–C5": 1.46, "N4–N9": 1.81}, "bader_charge_e": -0.67, "bader_charges_e": {"C1": -0.13, "N4": -0.81, "C5": 0.31, "N9": -0.86}, "work_function_eV": {"clean": 4.84, "with_it": 3.77}, "d_band_centre_of_the_bonded_atoms_when_clean_eV": -0.21, "largest_move_of_a_slab_atom_Å": 0.17, "wavenumbers_cm-1": "559i 96 129 176 212 239 263 331 419 429 463 524 559 799 842 902 1007 1084 1109 1128 1175 1323 1380 1419 1432 1454 2448 2860 2909 2984 3019 3295 3416", "structure_Å": "C1 0.00 0.00 1.82; H2 1.02 0.47 2.07; H3 -0.68 0.52 2.53; N4 0.04 -1.44 2.09; C5 -0.59 -1.89 3.34; H6 -0.08 -1.44 4.21; H7 -1.64 -1.57 3.33; H8 -0.56 -2.98 3.39; N9 1.79 -1.88 2.20; H10 1.71 -2.79 2.66; H11 2.23 -1.20 2.85; Mo(s) -0.45 -1.94 0.08; Mo(s) -1.33 0.67 0.05; Mo(s) 1.41 0.64 0.01; Mo(s) 2.39 -2.00 0.13"}}, "run_times": ["a search for a fragment's poses with the learned potential PET-MAD (75 atoms): 462 s on 16 vCPUs (AMD EPYC).", "a search for a step's saddles with the learned potential PET-MAD (75 atoms): 752 s on 16 vCPUs (AMD EPYC).", "rev-vdW-DF2 search for a saddle and its ends in our DFT code, with the learned potential PET-MAD choosing the steps, 2 runs (75 atoms): 717 to 1,048 s each on 16 vCPUs (AMD EPYC).", "rev-vdW-DF2 relaxation of a slab in our DFT code (64 atoms): 29 s on 16 vCPUs (AMD EPYC).", "rev-vdW-DF2 single point on a slab in our DFT code, with a search for lower electronic states, 3 runs (64 to 75 atoms): 20 to 358 s each on 16 vCPUs (AMD EPYC).", "r²SCAN+rVV10 single point on a slab in our DFT code, with a search for lower electronic states, 2 runs (64 to 75 atoms): 166 to 211 s each on 16 vCPUs (AMD EPYC).", "optB88-vdW single point on a slab in our DFT code, with a search for lower electronic states, 2 runs (64 to 75 atoms): 41 to 64 s each on 16 vCPUs (AMD EPYC).", "RPBE single point on a slab in our DFT code, with a search for lower electronic states, 2 runs (64 to 75 atoms): 45 to 59 s each on 16 vCPUs (AMD EPYC).", "searches for saddles and their ends with a learned potential, and not DFT (75 atoms): 7 s on one shared H100.", "rev-vdW-DF2 force constants of an adsorbate by finite differences in our DFT code, 2 runs (75 atoms): 626 to 663 s each on 16 vCPUs (AMD EPYC)."]}